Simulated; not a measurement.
{"formula": "Pu(SO4)2", "space_group": "R3", "property": "orbital make-up of the electronic states", "method": {"name": "r²SCAN+U (U = 1 eV on Pu), with Löwdin's projections of the states", "program": "dft", "known_error": "We haven't tested it with a U on an f shell, and without a U another choice of orbitals often changes a share by 10 to 60% of itself, and typically moves a centre by 0.1 eV, or by 0.3 for an early metal's d and 0.7 for a metal's p."}, "notes": ["The DFT code projects the states on free atoms' orbitals, made orthogonal by Löwdin's method, and our own script averages over energy, so counts and shares are approximate.", "A shell's centre is the mean energy of the middle 80% of its filled states, over all its element's atoms, and its marks are the means around their 10% and 90% points. Its count includes its share of the bonds, so a formally empty shell has one too.", "What a shell has below the lowest energy that is counted, as in the 2s bands of N, O and F, is left out, so its count can be short.", "Energies are from the valence-band top, and states are counted down to −12 eV. A shell may have gaps between its marks, so its centre is a mean and needn't be a level. Weight in a distant band can pull a mark far out, and the centre too.", "The U lowers the filled states of the shell that it acts on and raises the empty ones, so these figures depend on its size.", "In reality the 5f states of Pu are much changed by spin–orbit coupling and by correlation, which are left out, so their figures are only a rough guide.", "The shares of the highest filled and the lowest empty state are means over any states that are degenerate with them. Those within 0.3 eV can differ, since a flatter band nearby can outweigh that state.", "The rest of the states lies in shells that aren't named, such as most elements' outer s, or in no orbital, as between the atoms. Most metals' empty p shells aren't projected on, so their neighbours' counts and shares take in part of that weight.", "The d shell of Pu is wide enough to take in part of the neighbours' states, so its weight in the filled states can be too high.", "The remaining notes are on the crystal's structure and ground state.", "r²SCAN+U can choose the wrong magnetic order, or give one to a crystal that really has none."], "caution": "The crystal's structure or ground state is in some doubt; see the notes after the results.", "values": {"filled_shells": {"Pu 6d": {"electrons_per_atom": 1.3, "centre_eV": -4.52, "lower_mark_eV": -8.9, "upper_mark_eV": -1.3}, "Pu 5f": {"electrons_per_atom": 4.7, "centre_eV": -1.47, "lower_mark_eV": -3.5, "upper_mark_eV": -0.4}, "S 3p": {"electrons_per_atom": 1.2, "centre_eV": -6.0, "lower_mark_eV": -7.2, "upper_mark_eV": -3.1}, "O 2p": {"electrons_per_atom": 4.8, "centre_eV": -2.77, "lower_mark_eV": -6.8, "upper_mark_eV": -0.3}}, "shares_within_0.3_eV_of_the_valence_band_top_percent": {"O 2p": 87, "Pu 5f": 11, "the rest": 2}, "shares_within_0.3_eV_of_the_conduction_band_bottom_percent": {"Pu 5f": 92, "O 2p": 6, "the rest": 2}, "shares_of_the_highest_filled_state_percent": {"O 2p": 81, "Pu 5f": 17, "the rest": 2}, "shares_of_the_lowest_empty_state_percent": {"Pu 5f": 95, "O 2p": 3, "the rest": 1}, "other_spins_edge_below_the_valence_band_top_eV": 0.2, "other_spins_edge_above_the_conduction_band_bottom_eV": 1.0, "top_and_bottom_have_opposite_spins": false}, "structure": {"cell": {"a": 8.422, "c": 26.446}, "sites": [["Pu", "3a", 0, 0, 0], ["Pu", "3a", 0, 0, 0.1937], ["Pu", "3a", 0, 0, 0.4897], ["S", "9b", 0.0047, 0.2962, 0.0973], ["S", "9b", 0.047, 0.6632, 0.2574], ["O", "9b", 0.0559, 0.2219, 0.4312], ["O", "9b", 0.0653, 0.8377, 0.5447], ["O", "9b", 0.08, 0.2441, 0.1431], ["O", "9b", 0.0681, 0.2351, 0.052], ["O", "9b", 0.1147, 0.2598, 0.766], ["O", "9b", 0.1439, 0.7254, 0.9043], ["O", "9b", 0.1744, 0.7488, 0.6166], ["O", "9b", 0.1943, 0.7831, 0.2892]], "relaxed_in": "r²SCAN+U (U = 1 eV on Pu)", "starting_structure": "a guess, made by putting other elements into another crystal's structure, and relaxing or resizing it with learned potentials"}, "ground_state": {"method": "r²SCAN+U", "program": "dft", "energy_above_hull_meV_per_atom": 0, "magnetic_order": "ferromagnetic"}, "notes_on_the_results": {"notes": ["The remaining notes are on the crystal's structure and ground state.", "The crystal's relaxation moved far from the starting structure.", "The ground state's moments on plutonium are the spins alone, without the orbital moments that spin–orbit coupling brings. The real moments on plutonium, and their order, may be quite different, or they may vanish.", "The electrons with a U may settle in several states, and this is the lowest that a search found in this cell."]}, "run_times": {"this_property": ["r²SCAN+U single point with density of states (33 atoms, 4×4×4 k-mesh, 8×8×8 k-mesh for the density of states, spin-polarised): 6.8 min on 16 vCPUs (Intel Xeon)."]}}